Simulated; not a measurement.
{"step": "Ru(hfac)* + H* → Ru* + Hhfac*", "abbreviations": {"Hhfac": "hexafluoroacetylacetone (enol), C5H2O2F6", "hfac": "hexafluoroacetylacetonate, C5HO2F6"}, "face": "Ru(0001)", "about": "Part of a network of reactions for the thermal atomic layer deposition of Ru on itself. The slab was cut from the crystal at rev-vdW-DF2's lattice (a = 2.711, c = 4.276 Å), and is 6.4 Å thick, with its lowest 50% of atoms held. In rev-vdW-DF2's tests of this slab with Cl, CO and an adatom, a finer k-mesh than the energies' moved an energy of adsorption by up to 0.01 eV (0.5%), a wider cell (where the site was the same) by 0.01 eV (0.6%), and more held layers by 0.07 eV (3.3%), where the percentages are of those energies' mean size.", "method": "Plane-wave PAW DFT in our DFT code. rev-vdW-DF2 made the structures and vibrations, from starts that learned potentials proposed, and r²SCAN+rVV10, optB88-vdW and RPBE are single points on those structures. optB88-vdW is close kin to rev-vdW-DF2, so their agreement shows little, and RPBE has no dispersion, so it binds large fragments too weakly. A star marks what is adsorbed. Each fragment is alone in its cell on a clean face, where a film that grows is crowded and rough. Energies are electronic, with no zero-point energy unless they say so. The slab is Ru100, with its lowest 50 atoms held, in a cell of 1.59 nm² by 25 Å, with a dipole correction. Its k-mesh is 2×2 shifted for structures and 3×3 shifted for energies, which are extrapolated from a Gaussian smearing of 0.2 eV. Each energy had a search for lower electronic states. rev-vdW-DF2's also tested for a magnet, and the other methods have spin only where it found one. Wavenumbers are with the slab held still, so by the reduced mass the stretch of a bond to one of its atoms is too low, by up to about half where that atom is much the lighter. Reactants and products are each at their lowest found, and apart, from runs that aren't among those timed here. Atoms count as bonded within 1.22 times the sum of their covalent radii plus 0.1 Å, and hollows of different stacking aren't told apart.", "search": "The learned potential PET-MAD began 64 scans, and refined the lowest. Another learned potential climbed from 32 copies of the lowest tops. A second search began from a low pose of Ru(hfac)* that DFT had relaxed. DFT tried 5 of the lowest paths, and a lower one may exist. Moves between sites and conformers are taken to be faster than the step. One calculator jumped between all these structures, which is the likely cause of any warning on its trajectory's energy.", "known_errors": ["Against 15 barriers of small molecules on Ru, Rh, Ir and NiAl, derived from measurements (three are those of functionals that match molecular beams, one of them RPBE), the mean absolute error was 0.41 eV (46% of the mean size) in rev-vdW-DF2, 0.50 (55%) in r²SCAN+rVV10, 0.35 (39%) in optB88-vdW and 0.16 (18%) in RPBE. On average rev-vdW-DF2 put the 7 from the gas 0.56 eV (77%) too low, the 5 splittings on the surface 0.29 eV (31%) too low and the 3 recombinations 0.28 eV (22%) too high. In rev-vdW-DF2, 29 differences between them of over 0.2 eV (0.87 on average) were 58% off, and 86% had the right sign. So rev-vdW-DF2 missed our pass mark (0.2 eV and 25%, with differences under 50% off and 85% right in sign). RPBE met it. Trends between faces are barely tested. No measured case had a halogen, a precursor or a large ligand, or was on Mo or a silicide.", "In all 26 whole reactions that were checked against tabulated enthalpies (of metal halides, carbonyls and RuO₄), all four methods put the way from the gaseous precursor to the film too far uphill, by a mean 1.6 to 1.9 eV a molecule (47% to 57% of the mean size). Their spread doesn't show this error, and how it's shared among the steps is unknown.", "A random 162 steps were searched again on PET-MAD alone, about three times as hard and from another seed. In rev-vdW-DF2 its top was over 0.1 eV lower (about 14% of a typical barrier) in 24, and that much higher in 11. Only 10 of the lower ones were converged saddles that lead to the products, and those were at most 0.5 eV lower.", "As a test of the program alone, VASP made r²SCAN+rVV10 single points on the same structures for 1099 steps of smaller fragments without spin. Its barriers differed from our DFT code's by a mean 0.004 eV (0.6% of their mean size), and by at most 0.03."], "outcome": "The top is a saddle that was converged on DFT's forces, with a negative curvature along its mode. DFT relaxations from its two sides gave the structures before and after it. Those could stop at 0.05 eV/Å, so either may be a shelf and no true minimum. The Ru–O distance is already 2.44 Å in the minimum before this saddle, which is past what counts as a bond. ", "top_above_the_reactants_eV": {"rev-vdW-DF2": 1.42, "r²SCAN+rVV10": 1.63, "optB88-vdW": 1.46, "RPBE": 1.39, "range": "0.24 eV, 16% of their mean size (0.21 eV without RPBE)"}, "reaction_energy_eV": {"rev-vdW-DF2": 0.32, "r²SCAN+rVV10": 0.47, "optB88-vdW": 0.31, "RPBE": 0.18, "range": "0.29 eV, 91% of their mean size (0.16 eV without RPBE)", "signs": "agree"}, "rates": {"about": "By transition-state theory, at kT/h over the highest in free energy of the top and the two sides, with no tunnelling, diffusion or count of equivalent paths. Where two fragments meet, a constant is per site, and is to be multiplied by both coverages. The adsorbate's atoms vibrate harmonically on a rigid slab, with imaginary modes and those under 50 cm⁻¹ raised to that, which understates the entropy of what is loosely bound.", "°C": [200, 300, 400], "forward": {"rev-vdW-DF2_zero_point_change_to_the_top_eV": -0.08, "rev-vdW-DF2_prefactor_over_the_top_at_300_°C_per_s": "2.4e+13", "log10_rate_constant_per_s": {"rev-vdW-DF2": [-1.1, 1.5, 3.4], "r²SCAN+rVV10": [-3.3, -0.3, 1.8], "optB88-vdW": [-1.4, 1.2, 3.1], "RPBE": [-0.7, 1.8, 3.6], "range": [2.6, 2.1, 1.8], "range_without_RPBE": [2.2, 1.8, 1.6]}}, "backward": {"rev-vdW-DF2_zero_point_change_to_the_top_eV": -0.21, "rev-vdW-DF2_prefactor_over_the_top_at_300_°C_per_s": "1.4e+13", "log10_rate_constant_per_s": {"rev-vdW-DF2": [3.5, 5.2, 6.5], "r²SCAN+rVV10": [2.9, 4.7, 6.1], "optB88-vdW": [3.1, 4.9, 6.2], "RPBE": [2.3, 4.3, 5.7], "range": [1.2, 0.9, 0.8], "range_without_RPBE": [0.6, 0.5, 0.4]}}}, "in_rev-vdW-DF2": {"apart": {"Ru(hfac)*": "Ru to 3 Ru; C to 1 Ru (×3); O to 1 Ru", "H*": "H to 3 Ru", "Ru*": "Ru to 3 Ru", "Hhfac*": "O to 1 Ru (×2); C to 1 Ru (×3)"}, "along_the_path": {"before": {"eV_against_the_top_on_the_structures_mesh": -1.05, "parting_Ru1–O7_Å": 2.44, "forming_O7–H16_Å": 3.12, "bonded": "Ru to 3 Ru; O to 2 Ru; C to 1 Ru (×3); O to 1 Ru; H to 2 Ru"}, "top": {"eV_against_the_top_on_the_structures_mesh": 0.0, "parting_Ru1–O7_Å": 2.65, "forming_O7–H16_Å": 1.37, "bonded": "Ru to 3 Ru; O to 2 Ru; C to 1 Ru (×3); O to 1 Ru; H to 1 Ru"}, "after": {"eV_against_the_top_on_the_structures_mesh": -0.82, "parting_Ru1–O7_Å": 2.95, "forming_O7–H16_Å": 1.01, "bonded": "Ru to 3 Ru; O to 1 Ru; C to 1 Ru (×3)"}}, "at_the_top": {"bonds_to_the_slab_Å": {"Ru1–Ru(s)": [2.34, 2.36, 2.46], "O2–Ru(s)": [2.14, 2.25], "C3–Ru(s)": [2.13], "C4–Ru(s)": [2.33], "C6–Ru(s)": [2.17], "O7–Ru(s)": [2.28], "H16–Ru(s)": [1.82]}, "own_bonds_Å": {"O2–C3": 1.39, "C3–C4": 1.47, "C4–C6": 1.45, "C6–O7": 1.4, "C6–C8": 1.52, "C8–F9": 1.35, "C8–F10": 1.37, "C8–F11": 1.35, "C3–C12": 1.53, "C12–F13": 1.36, "C12–F14": 1.36, "C12–F15": 1.36}, "bader_charge_e": -1.16, "bader_charges_e": {"Ru1": 0.1, "O2": -0.96, "C3": 0.43, "C4": -0.11, "C6": 0.42, "O7": -0.96, "C8": 1.72, "F9": -0.61, "F10": -0.64, "F11": -0.64, "C12": 1.72, "F13": -0.64, "F14": -0.61, "F15": -0.64}, "work_function_eV": {"clean": 5.29, "with_it": 5.27}, "d_band_centre_of_the_bonded_atoms_when_clean_eV": -1.46, "largest_move_of_a_slab_atom_Å": 0.18, "wavenumbers_cm-1": "1156i 49 56 59 60 66 86 106 116 122 154 195 209 213 229 252 307 316 347 373 380 427 466 484 510 543 555 609 623 678 721 740 755 797 873 940 954 980 1030 1052 1076 1087 1150 1165 1205 1246 1388 3049", "structure_Å": "Ru1 0.00 0.00 1.73; O2 3.69 -4.16 1.77; C3 4.82 -3.37 2.00; C4 4.68 -1.91 2.13; H5 5.57 -1.46 2.57; C6 3.53 -1.03 2.18; O7 2.19 -1.42 2.22; C8 3.69 0.18 3.10; F9 3.41 -0.16 4.38; F10 2.82 1.19 2.78; F11 4.93 0.71 3.09; C12 5.71 -4.00 3.07; F13 6.05 -5.29 2.78; F14 5.08 -4.03 4.27; F15 6.87 -3.31 3.23; H16 1.95 -2.48 1.39; Ru(s) 0.09 1.64 0.06; Ru(s) 1.57 -0.94 0.08; Ru(s) -1.38 -0.95 0.07; Ru(s) 4.13 -5.54 0.04; Ru(s) 2.81 -3.32 0.01; Ru(s) 5.55 -3.23 0.00; Ru(s) 4.19 -0.85 0.12"}}, "notes": ["Whatever has over nine atoms other than H is in a wider cell than the rest. Each energy is taken against its own cell's clean slab."], "run_times": ["a search for a fragment's poses with the learned potential PET-MAD (115 atoms): 988 s on 16 vCPUs (AMD EPYC).", "a search for a step's saddles with the learned potential PET-MAD, 2 runs (116 atoms): 4,383 to 6,312 s each on 16 vCPUs (AMD EPYC, Intel Xeon).", "rev-vdW-DF2 search for a saddle and its ends in our DFT code, with the learned potential PET-MAD choosing the steps, 4 runs (116 atoms): 686 to 5,379 s each on 16 vCPUs (AMD EPYC).", "rev-vdW-DF2 relaxation of a slab in our DFT code (100 atoms): 82 s on 16 vCPUs (AMD EPYC).", "rev-vdW-DF2 single point on a slab in our DFT code, with a search for lower electronic states, 3 runs (100 to 116 atoms): 47 to 845 s each on 16 vCPUs (AMD EPYC).", "r²SCAN+rVV10 single point on a slab in our DFT code, with a search for lower electronic states, 2 runs (100 to 116 atoms): 266 to 413 s each on 16 vCPUs (AMD EPYC).", "optB88-vdW single point on a slab in our DFT code, with a search for lower electronic states, 2 runs (100 to 116 atoms): 78 to 330 s each on 16 vCPUs (AMD EPYC, Intel Xeon).", "RPBE single point on a slab in our DFT code, with a search for lower electronic states, 2 runs (100 to 116 atoms): 54 to 85 s each on 16 vCPUs (AMD EPYC).", "searches for saddles and their ends with a learned potential, and not DFT (116 atoms): 10 s on one shared H100.", "rev-vdW-DF2 force constants of an adsorbate by finite differences in our DFT code, 3 runs (116 atoms): 938 to 2,122 s each on 16 vCPUs (AMD EPYC)."]}